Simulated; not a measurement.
{"formula": "BaLaMn2O6", "space_group": "P4/mmm", "property": "orbital make-up of the electronic states", "method": {"name": "r²SCAN+U (U = 1.7 eV on Mn), with Löwdin's projections of the states", "program": "our DFT code", "known_error": "In our tests on eleven compounds of Cr to Ni, VASP's U, which acts on other orbitals than our DFT code's, gave the d states 1 to 9 points more of the valence edge, in one made the lowest empty state another band's, and moved the d states' centre up by up to 0.4 eV and the anion's p down by up to 0.6 in the five where those were compared, while another choice of orbitals often changes a share by 10 to 60% of itself."}, "notes": ["Our DFT code projects the states on free atoms' orbitals, made orthogonal by Löwdin's method, and our own script averages over energy, so counts and shares are approximate.", "A shell's centre is the mean energy of the middle 80% of its filled states, over all its element's atoms, and its marks are the means around their 10% and 90% points. Its count includes its share of the bonds, so a formally empty shell has one too.", "What a shell has below the lowest energy that is counted, as in the 2s bands of N, O and F, is left out, so its count can be short.", "Energies are from the Fermi level, and states are counted down to −12 eV, or −17 for Ba 5p. A shell may have gaps between its marks, so its centre is a mean and needn't be a level. Weight in a distant band can pull a mark far out, and the centre too.", "The U lowers the filled states of the shell that it acts on and raises the empty ones, so these figures depend on its size.", "Densities of states are of both spins, and are converged to about 5%, except beside narrow peaks and in dips. Those at the Fermi level are averaged over about 0.1 eV, so beside a steep edge they take in its tail.", "The rest of the states lies in shells that aren't named, such as most elements' outer s, or in no orbital, as between the atoms. Most metals' empty p shells aren't projected on, so their neighbours' counts and shares take in part of that weight.", "The empty d shell of Ba is projected on for the shares, and not for the counts.", "The d shells of Ba and La are wide enough to take in part of the neighbours' states, so their weight in the filled states and at the Fermi level can be too high.", "The f shell of La is empty in the free atom, so its count is mixed in from other states, and its weight in the filled states and at the Fermi level depends much on the projection.", "These states are calculated without spin–orbit coupling, which would split Ba 5p.", "The remaining notes are on the crystal's structure and ground state.", "r²SCAN+U can choose the wrong magnetic order, or give one to a crystal that really has none."], "caution": "The crystal's structure or ground state is in some doubt; see the notes after the results.", "values": {"filled_shells": {"Ba 5p": {"electrons_per_atom": 5.9, "centre_eV": -11.13, "lower_mark_eV": -11.4, "upper_mark_eV": -9.2}, "La 5d": {"electrons_per_atom": 1.1, "centre_eV": -3.54, "lower_mark_eV": -5.8, "upper_mark_eV": -1.8}, "La 4f": {"electrons_per_atom": 0.2, "centre_eV": -2.53, "lower_mark_eV": -5.2, "upper_mark_eV": -1.4}, "Mn 3d": {"electrons_per_atom": 4.9, "centre_eV": -4.3, "lower_mark_eV": -6.0, "upper_mark_eV": -1.4}, "O 2p": {"electrons_per_atom": 5.0, "centre_eV": -3.2, "lower_mark_eV": -5.8, "upper_mark_eV": -1.5}}, "states_at_the_fermi_level_per_eV_per_atom": 0.094, "mean_states_per_eV_per_atom_in_ranges_from_the_fermi_level": {"−1.5 to 0 eV": 0.32, "−0.3 to 0 eV": 0.12, "0 to 0.3 eV": 0.088, "0 to 1.5 eV": 0.089}, "shares_at_the_fermi_level_percent": {"Mn 3d": 54, "O 2p": 38, "the rest": 8}, "states_at_the_fermi_level_per_eV_per_atom_of_its_element": {"Ba 5d": 0.002, "La 5d": 0.002, "La 4f": 0.001, "Mn 3d": 0.25, "O 2p": 0.059}}, "structure": {"cell": {"a": 3.914, "c": 7.815}, "sites": [["Ba", "1a", 0, 0, 0], ["La", "1b", 0, 0, 0.5], ["Mn", "2h", 0.5, 0.5, 0.252], ["O", "1c", 0.5, 0.5, 0], ["O", "1d", 0.5, 0.5, 0.5], ["O", "4i", 0, 0.5, 0.2691]], "relaxed_in": "r²SCAN+U (U = 1.7 eV on Mn)", "starting_structure": "a calculated one from the Materials Project"}, "ground_state": {"method": "r²SCAN+U", "program": "our DFT code", "energy_above_hull_meV_per_atom": 0, "magnetic_order": "ferromagnetic"}, "notes_on_the_results": {"notes": ["Within 1.5 eV of the Fermi level the density of states, per eV and atom and averaged over about 0.1 eV, is highest (1.17) at −1.45 eV. It stays above half of that from −2.88 to −1.18 eV. Within 1.5 eV of the Fermi level it is lowest (0.058) at −0.85 eV.", "The remaining notes are on the crystal's structure and ground state.", "The Mn ions lie on a symmetry axis and, by a rough count from the net moment, may have their d level partly filled, and no run started from a Jahn–Teller distortion that alternates from ion to ion. So r²SCAN+U could have missed a gap that needs such a distortion, or an order of the orbitals or charges.", "The electrons with a U may settle in several states, and this is the lowest that a search found in this cell.", "The crystal comes out as a metal with its U, which suits insulators: a U favours moments, and an order of charges or orbitals that would open a gap can be missed."]}, "run_times": {"this_property": ["Our DFT code, r²SCAN+U single point with density of states, 2 runs (10 atoms, 405 k-points, 2,601-point k-mesh for the density of states, spin-polarised): 24 to 29 s each on 16 vCPUs (AMD EPYC).", "Of these, the runs added for the analysis of the shells (methods run: r²SCAN+U) used 6.4 vCPU-minutes.", "Of these, the runs added for the analysis of the Fermi level (methods run: r²SCAN+U) used 7.7 vCPU-minutes.", "A calculation may also rest on runs that weren't added for it."]}}